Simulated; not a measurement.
{"what": "The least recoil energy that knocks SiCl₂ off a surface, as in sputtering and in the ion step of plasma atomic layer etching", "surface": "bare Si(100), with buckled dimers (p(2×2)), then modified (added Cl: 10 in the cell, or 8.5 per nm²)", "kick": "It's given to the group SiCl₂, led by its Si, along the outward normal. All its atoms get the same velocity, whereas a real collision usually hits one. Of a recoil of the Si alone, only 28% would be the motion of the group as a whole, so its threshold could be quite different.", "series": "Other records change the material, its ending, the modifier, its coverage, the kicked atoms or the angle.", "method": "Born–Oppenheimer molecular dynamics in plane-wave PAW DFT, with r²SCAN in VASP, a cutoff of 400 eV and no dipole correction. It has a shifted 2×2 mesh, Gaussian smearing of 0.08 eV, whose free energy it follows, and the PAW files Cl, H and Si.", "search": "The kicked atoms are given one common velocity, and the rest start still, at 0 K. Velocity Verlet moves them on VASP's forces, with no thermostat and a time step that keeps each move under about 0.1 Å. As bonds stretch, the electrons are solved again from spin-polarised starts, and a lower state is taken. A trial near the threshold then goes back to about where that state became the lower. The energy that it still gains is added to the outward motion of the kicked atoms and their ligands. A trial ends once the leading atom has turned back, or has come clear, with whatever it carries, by 2.5 Å more than the covalent radii's sum and at least 4 Å, or by 0.8 Å less once it's over the whole slab and pulled by under 0.2 eV/Å. One that does neither in 1.6 ps or 700 steps, or that nears the slab's next image, counts as not leaving. One that is clear counts as leaving if it has energy to spare. That is its kinetic energy along the normal, less the binding that remains and the numerical drift of the total energy, of which a hot molecule, or one with atoms that weren't kicked, is charged only its rise's share. The binding comes from the slab and the fragment calculated apart, each neutral and as it stands. Kicks are tried until one that takes it off and one that doesn't lie within 6%. That assumes that a stronger kick never does less, which can fail where the atom runs into others or can take them with it. Where that seemed likely, a weaker kick was tried too.", "limits": "This is one site and one direction, and counts only the first flight. What leaves is taken to be neutral, and the electrons stay in their lowest state that was found. Their total spin is free to change, which a real flight may be too quick for, and would then cost more. There are no vibrations, which would spread the threshold, and no spin–orbit coupling, which would lower it for a heavy open-shell atom. It isn't the ion energy at which sputtering begins, since an ion passes on only part of its energy, and that has to be turned outwards.", "check_against_measurements": "Three thresholds in r²SCAN were checked against electron-beam damage. A threshold's largest part is the energy to free an atom, which was checked by 24 elements' cohesive energies, without zero-point or spin–orbit terms. In r²SCAN those are a mean of 0.36 eV (6%) off, and the differences between elements 0.51 eV (25%), of which 94% have the right sign. The three thresholds meet the marks that were set beforehand, but those differences miss theirs, of 20%, so a comparison between elemental solids is rough. Si's own cohesive energy is 4.67 eV, 0.2% over its sublimation enthalpy at 298 K (CODATA, 1989). Its bonds to other elements weren't checked.", "slab": "Cl₁₀H₁₆Si₅₆, over 118 Å². The slab was cut from the bulk crystal, with 7 atomic layers and an H-capped back. The lowest 2 layers and their H are held. Of the surface before its modification: The p(2×2) buckling stands in for the real face's closely related c(4×2). The modified layer is the lowest, in r²SCAN+rVV10 in our DFT code, of those that learned potentials proposed after 7,504 trial structures. A plasma leaves a layer that is less ordered, and often thicker. Its lattice is r²SCAN+rVV10's, from our DFT code. Its free atoms were relaxed in r²SCAN in VASP, to a largest force of 0.04 eV/Å.", "threshold_in_r²SCAN": {"eV": 6.06, "between_eV": [5.901, 6.226], "found": "as the middle of those two kicks, to within 2.7%", "the_Si_leaves_just_above_it_as": "SiCl₂", "ratio_to_the_frozen_removal_energy": 1.62}, "the_kicked_atoms": {"about": "In r²SCAN, before the kick. Bonds are judged by distance, up to 1.25 times the covalent radii's sum, but none is counted between a compound's cations, and only one for an H on a non-metal. Bader's charges scatter by about 0.1 e between like atoms, and divide a bond between the host's own atoms unreliably.", "kicked_mass_Da": 99.0, "depth_of_the_Si_under_the_highest_atom_Å": 3.57, "bonds_to_the_rest_Å": {"Si–Si": [2.34, 2.34]}, "bonds_within_the_group_Å": {"Si–Cl": [2.04, 2.06]}, "Bader_charges_e": {"the_kicked_Si": 1.15, "the_whole_group": -0.33, "mean_of_the_atoms_that_hold_it": {"Si": 0.07}}, "the_slab's_gap_on_these_k_points_eV": 1.01}, "frozen_removal_energy": {"about": "The energy to take the kicked atoms far away with every atom frozen, theirs and the slab's, as single points on the r²SCAN structure. The slab and the free atoms are each neutral, and each the lowest that a few starting spins led to. The other methods start from r²SCAN's electronic states, and only rVV10 has long-range dispersion. Nothing relaxes, so it's more than a desorption energy.", "eV": {"r²SCAN": 3.75, "r²SCAN+rVV10": 4.2, "PBEsol": 3.58, "RPBE": 2.54, "HSE06": 3.56}, "the_methods": "agree that it costs energy", "spread_eV": 1.66, "spread_%_of_r²SCAN's": 44.2, "moments_in_r²SCAN_μB": {"free SiCl₂": 0, "the slab that is left": 0.0}}, "trials_in_r²SCAN": [{"kick_eV": 5.543, "outcome": "the Si turned back", "after_fs": 135, "steps_calculated": 39, "highest_rise_of_the_group's_centre_Å": 1.87, "drift_of_the_total_energy_%_of_the_kick": 0.3}, {"kick_eV": 5.901, "outcome": "the Si turned back", "after_fs": 169, "steps_calculated": 50, "highest_rise_of_the_group's_centre_Å": 2.0, "gained_by_changes_of_spin_state_eV": 0.03, "drift_of_the_total_energy_%_of_the_kick": 0.3}, {"kick_eV": 6.226, "outcome": "SiCl₂ leaves", "after_fs": 593, "steps_calculated": 165, "highest_rise_of_the_group's_centre_Å": 4.62, "kinetic_energy_along_the_normal_eV": 0.18, "binding_that_remains_eV": 0.06, "spare_eV": 0.09, "gained_by_changes_of_spin_state_eV": 0.1, "drift_of_the_total_energy_%_of_the_kick": 1.3}, {"kick_eV": 6.568, "outcome": "SiCl₂ leaves", "after_fs": 372, "steps_calculated": 105, "highest_rise_of_the_group's_centre_Å": 4.52, "kinetic_energy_along_the_normal_eV": 0.38, "binding_that_remains_eV": 0.07, "spare_eV": 0.33, "gained_by_changes_of_spin_state_eV": 0.02, "drift_of_the_total_energy_%_of_the_kick": -0.6}, {"kick_eV": 6.929, "outcome": "SiCl₂ leaves", "after_fs": 294, "steps_calculated": 85, "highest_rise_of_the_group's_centre_Å": 4.68, "kinetic_energy_along_the_normal_eV": 0.73, "binding_that_remains_eV": 0.06, "spare_eV": 0.7, "gained_by_changes_of_spin_state_eV": 0.04, "drift_of_the_total_energy_%_of_the_kick": -0.6}], "the_slowest_flight_that_left": {"about": "In r²SCAN, after the kick of 6.226 eV. The rise, the kinetic energy and the pull are along the normal, for the centre of mass of the kicked atoms with any ligands that hung on them, less any that have broken away. Their moment is that within the PAW spheres, which hold only part of it.", "columns": ["fs", "rise_Å", "kinetic_energy_eV", "the_cell's_potential_energy_eV", "pull_back_eV_per_Å", "moment_μB"], "rows": [[15.65, 0.53, 5.29, 0.84, 2.99, 0.0], [32.38, 1.02, 3.63, 2.08, 3.58, 0.0], [56.02, 1.55, 1.74, 3.68, 3.48, 0.0], [91.79, 2.0, 0.26, 5.17, 2.85, 0.0], [203.08, 2.51, 0.12, 4.8, -0.04, 0.0], [310.4, 3.02, 0.12, 4.7, -0.16, 0.0], [401.81, 3.52, 0.17, 4.59, 0.01, 0.0], [489.25, 4.01, 0.17, 4.47, -0.06, 0.0], [572.72, 4.51, 0.18, 4.54, 0.02, 0.0]], "hardest_pull_eV_per_Å": 3.58, "at_a_rise_of_Å": 1.18, "as_SiCl₂_comes_clear": {"angle_from_the_normal_deg": 34, "kinetic_energy_of_its_sideways_motion_eV": 0.08, "kinetic_energy_of_its_rotation_and_vibration_eV": 0.06, "kinetic_energy_of_the_slab_eV": 1.58, "largest_move_of_an_atom_of_the_slab_Å": 1.14}}, "tests_of_the_method": {"The frozen removal energy in r²SCAN on a Γ-centred 3×3 mesh": {"eV": 3.74, "difference_eV": 0.0, "difference_%": -0.1}}, "structure": {"about": "In Å, with atoms counted from 0.", "cell": [[10.872, 0.0, 0.0], [0.0, 10.872, 0.0], [0.0, 0.0, 26.6]], "symbols": ["Si", "Si", "Si", "Si", "Si", "Si", "Si", "Si", "Si", "Si", "Si", "Si", "Si", "Si", "Si", "Si", "H", "H", "H", "H", "H", "H", "H", "H", "H", "H", "H", "H", "H", "H", "H", "H", "Si", "Si", "Si", "Si", "Si", "Si", "Si", "Si", "Si", "Si", "Si", "Si", "Si", "Si", "Si", "Si", "Si", "Si", "Si", "Si", "Si", "Si", "Si", "Si", "Si", "Si", "Si", "Si", "Si", "Si", "Si", "Si", "Si", "Si", "Si", "Si", "Si", "Si", "Si", "Si", "Cl", "Cl", "Cl", "Cl", "Cl", "Cl", "Cl", "Cl", "Cl", "Cl"], "positions": [[5.436, 5.436, 2.928], [8.154, 8.154, 2.928], [5.436, 0.0, 2.928], [8.154, 2.718, 2.928], [0.0, 5.436, 2.928], [2.718, 8.154, 2.928], [0.0, 0.0, 2.928], [2.718, 2.718, 2.928], [9.513, 6.795, 4.287], [1.359, 9.513, 4.287], [9.513, 1.359, 4.287], [1.359, 4.077, 4.287], [4.077, 6.795, 4.287], [6.795, 9.513, 4.287], [4.077, 1.359, 4.287], [6.795, 4.077, 4.287], [4.622, 4.638, 2.007], [6.25, 6.233, 2.007], [7.356, 7.339, 2.007], [8.951, 8.968, 2.007], [4.644, 10.056, 2.0], [6.227, 0.815, 2.0], [7.338, 1.927, 2.0], [8.969, 3.509, 2.0], [0.791, 6.251, 2.0], [10.08, 4.62, 2.0], [3.533, 8.945, 2.0], [1.903, 7.362, 2.0], [0.814, 0.798, 2.007], [10.057, 10.074, 2.007], [1.92, 1.904, 2.007], [3.515, 3.532, 2.007], [8.183, 5.405, 5.632], [0.008, 8.14, 5.642], [8.13, 0.012, 5.668], [10.876, 2.712, 5.639], [2.709, 5.447, 5.665], [5.384, 8.213, 5.625], [2.731, 10.858, 5.644], [5.46, 2.702, 5.641], [1.339, 6.806, 7.063], [4.062, 9.551, 7.093], [1.372, 1.34, 6.966], [4.114, 4.073, 6.961], [6.779, 6.825, 6.838], [9.499, 9.485, 6.968], [6.781, 1.379, 7.088], [9.533, 4.037, 7.04], [-0.028, 5.42, 8.431], [2.682, 8.18, 8.454], [-0.012, -0.023, 8.29], [2.769, 2.692, 8.284], [5.517, 5.488, 8.228], [8.107, 8.076, 8.258], [5.413, 10.927, 8.509], [8.162, 2.733, 8.476], [4.136, 6.75, 9.637], [6.846, 9.462, 9.688], [4.064, 1.501, 9.878], [6.999, 4.411, 9.688], [9.171, 6.534, 9.686], [1.218, 9.502, 9.782], [9.548, 1.278, 9.76], [1.441, 4.027, 9.664], [3.22, 4.999, 10.883], [5.547, 8.029, 10.997], [2.113, 0.526, 11.007], [5.097, 3.451, 10.98], [5.782, 3.12, 13.214], [10.207, 8.408, 10.905], [8.658, 10.277, 10.933], [0.479, 2.281, 10.89], [8.214, 10.63, 12.908], [7.815, 3.282, 13.177], [0.114, 2.941, 12.807], [2.093, 0.201, 13.045], [5.114, 4.487, 14.563], [5.262, 1.287, 13.917], [2.565, 5.711, 12.7], [10.679, 7.991, 12.863], [4.385, -1.741, 12.266], [6.73, 6.869, 12.23]], "held_atoms": [0, 1, 2, 3, 4, 5, 6, 7, 8, 9, 10, 11, 12, 13, 14, 15, 16, 17, 18, 19, 20, 21, 22, 23, 24, 25, 26, 27, 28, 29, 30, 31], "kicked_atoms": [65, 80, 81], "direction_of_the_kick": [0, 0, 1], "moves_of_over_0.2_Å_by_the_end_of_the_trial_at_6.226_eV": {"Si 56": [0.29, 0.23, -0.03], "Si 57": [-0.38, -0.35, 0.22], "Si 64": [0.16, 0.26, 0.07], "Si 65": [-0.06, -0.46, 5.17], "Si 68": [-0.19, -0.08, 0.05], "Si 70": [-0.17, -0.12, 0.15], "Cl 72": [0.4, -0.16, 0.21], "Cl 73": [-0.37, 0.46, 0.57], "Cl 75": [0.45, -0.18, 0.05], "Cl 76": [-0.89, -0.71, 0.02], "Cl 77": [0.42, -0.28, -0.49], "Cl 78": [0.03, 0.35, -0.01], "Cl 79": [0.01, -0.26, -0.13], "Cl 80": [1.35, -3.05, 5.46], "Cl 81": [0.72, 0.2, 3.35]}}, "run_times": ["r²SCAN relaxation in VASP (82 atoms): 289 s on 32 vCPUs (AMD EPYC).", "single point in VASP (r²SCAN), 7 runs (79 to 82 atoms): 61 to 951 s each on 32 vCPUs (AMD EPYC, Intel Xeon).", "single points of a free atom or molecule in VASP, in several spin states (r²SCAN), 4 runs (3 atoms): 29 to 48 s each on 16 vCPUs (AMD EPYC, Intel Xeon).", "a leg of a r²SCAN trajectory in VASP, 8 runs (82 atoms): 191 to 4,607 s each on 32 vCPUs (AMD EPYC, Intel Xeon).", "single points in VASP (r²SCAN, r²SCAN+rVV10, PBEsol, RPBE), 2 runs (79 to 82 atoms): 165 to 410 s each on 32 vCPUs (AMD EPYC).", "single points of a free atom or molecule in VASP, in several spin states (r²SCAN, r²SCAN+rVV10, PBEsol, RPBE) (3 atoms): 63 s on 16 vCPUs (AMD EPYC).", "r²SCAN single point in VASP, with Bader's charges by critic2 (82 atoms): 112 s on 32 vCPUs (Intel Xeon).", "single points in VASP (r²SCAN, HSE06), 2 runs (79 to 82 atoms): 733 to 1,414 s each on 32 vCPUs (AMD EPYC).", "single points of a free atom or molecule in VASP, in several spin states (r²SCAN, HSE06) (3 atoms): 72 s on 16 vCPUs (Intel Xeon)."]}